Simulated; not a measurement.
{"formula": "BaIrN", "space_group": "P4_2/mmc", "property": "Bader charges", "method": {"name": "r²SCAN, with Bader's analysis of the density", "program": "our DFT code", "known_error": "In our tests on over 100 crystals, our DFT code's and VASP's mean charges of an element differed by 0.01 e in the median, and by about 0.3 e at most, in perchlorates, where our DFT code's match a calculation with all the electrons."}, "notes": ["A Bader charge is not an oxidation state: in a salt it's usually smaller, and in an alloy it also counts how the atoms share the space.", "Our own script averages the atoms' charges, and gives any maximum of the density on a bond between two like atoms of a non-metal or metalloid to those atoms.", "Electrons between the atoms, as in an electride, count as an atom's unless the density has a maximum there.", "The values leave out spin–orbit coupling."], "structure": {"cell": {"a": 3.777, "c": 8.717}, "sites": [["Ba", "2e", 0, 0, 0.25], ["Ir", "2b", 0.5, 0.5, 0], ["N", "2c", 0, 0.5, 0]], "relaxed_in": "r²SCAN", "starting_structure": "a calculated one from the Open Quantum Materials Database"}, "values": {"mean_charges_e": {"Ba": 1.36, "Ir": -0.11, "N": -1.25}, "mean_basin_volumes_Å3": {"Ba": 23.9, "Ir": 26.0, "N": 12.3}}, "ground_state": {"method": "r²SCAN", "program": "our DFT code", "energy_above_hull_meV_per_atom": 47, "magnetic_order": "none"}, "notes_on_the_results": {"notes": ["The remaining notes are on the crystal's structure and ground state.", "The crystal lies 47 meV per atom above another structure of this formula, one from our own calculations in space group P4/mmm."]}, "run_times": {"this_property": ["Our DFT code, r²SCAN single point with Bader charges (6 atoms, 648 k-points): 12 s on 4 vCPUs (AMD EPYC)."]}}